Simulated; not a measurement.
{"film": "amorphous Ga–Zn oxide (Ga:Zn = 5:1)", "defect": "an oxygen vacancy", "method": "Plane-wave PAW DFT in VASP 6.6.1, with the potentials In_d, Ga_d_GW, Zn, O and H, at 450 eV, in a periodic amorphous cell of about 72 metal atoms, made self-consistent at the one k-point (¼, ¼, ¼). Each run begins with a rough one in PBEsol, which in a charged cell gives a BRMIX warning, as it starts from neutral atoms. Every run is a single point at a structure that r²SCAN relaxed in our DFT code, in a cell that a learned potential had quenched. A defect's structure is a minimum from a search about one site. It needn't be the lowest there, nor its charge the stable one. The cell has one defect for about 100 O, and a uniform background cancels any charge. Its O are matched to the perfect film's by the least movement, which also names any vacant site, and a distance from the defect is from the nearest of that site and its H. r²SCAN and LAK are meta-GGAs, and HSE06 is a screened hybrid. A quadrupole coupling, as NMR sees it, is C_Q = eQV_zz/h, where V_zz is the largest principal value in size of the electric field gradient at the nucleus, with the atoms at rest and no spin. η is that tensor's asymmetry, from 0 to 1, and near 1 the sign of C_Q means little. Q is 2.85783 for ²H, −25.58 for ¹⁷O, 772 for ¹¹⁵In, 107 for ⁷¹Ga and 122 for ⁶⁷Zn, in mb (Pyykkö, Mol. Phys. 116, 1328, 2018), the last good to 8%. The cores are frozen, so their polarisation is left out. The atoms described are any H, any hydroxyl's O, the nearest metal to any H on metal and, where electrons are trapped, the nearby metal or pair of metals whose spheres gain most s electrons in r²SCAN. Beside an H, those must also match the metals that hold the electrons in our DFT code. If that leaves no O or no metal, the most changed one is added, which is that within 4 Å whose 1s level the defect moves most, up or down. In, Ga and Zn count as bonded to O within 2.65, 2.35 and 2.5 Å, and to H within 2.45, 2.2 and 2.25, and H to O within 1.3.", "film's_making": "The film is modelled by 8 cubic, periodic and stoichiometric cells of 174 atoms, with no surface and no hydrogen of their own. A learned potential cooled each from a melt, at 10 K/ps from 1,900 to 700 K, at no pressure. r²SCAN relaxed the cells to zero pressure, though a cube keeps a shear stress of about 1 GPa, and aged them: it put a vacancy (neutral, and +2) or a proton at each O, or a hydride beside each metal atom, relaxed, undid that and relaxed again, and kept any form that was over 0.04 eV lower with no O–O or metal–metal bond. A wider search can still find lower ones. A sputtered or ALD film isn't made so, and its structure may differ.", "known_errors": "Against PySCF's r²SCAN with all electrons in 11 small molecules, the gradients at In, Ga and Zn were on average 10 to 12% too small with the usual potentials, and 2 to 4% with semicore ones, which free the next s and p shells. With either they were about 4% too small at O, and 3% too large at H. In four cells of amorphous InGaZnO₄, semicore potentials raised In's by 10%, Ga's by 9% and Zn's by 4%. No value here is corrected for that. In five defects' cells with the usual potentials, a cutoff of 600 eV or four k-points moved an element's in r²SCAN by under 1% on average. No larger cell was tried, and no second code has repeated a film.", "lab_check": "Against seven measured couplings of Zn, Ga and O in crystalline oxides and hydroxides, r²SCAN's median miss was 20%, which misses our bar of 15%, LAK's 20% and HSE06's 18%. r²SCAN's were 20 to 26% too small at three Ga, 43% at the one Zn, and up to 17% too large at three O. With semicore potentials, which we tried afterwards, its median miss was 18%. We found none at In or H, or in a film.", "series": "Quadrupole couplings: oxygen vacancies in amorphous Ga–Zn oxide (Ga:Zn = 5:1)", "cell": {"name": "cell 2, site 161", "atoms_with_no_defect": "Ga60 Zn12 O102", "side_Å": 12.89, "film's_density_g/cm³": 5.2}, "charge": "0", "metals_about_the_vacant_site_in_the_perfect_film": "Ga3", "atoms_within_4_Å_of_the_defect_or_described_below,_by_their_numbers_in_this_cell,_xyz_in_Å": "the vacant site: 0.00 0.00 0.00; Ga 55: 0.05 -0.34 1.54; Ga 54: 1.29 -0.67 -0.77; Ga 16: -1.69 -0.93 -1.23; O 99: -0.14 -1.40 -2.05; O 129: -2.27 -1.34 0.44; O 165: 2.68 0.52 0.00; O 91: 1.05 2.30 -1.28; O 153: -1.37 0.49 2.44; O 149: 0.04 -2.22 1.88; O 73: -2.41 0.66 -1.86; O 97: 1.94 -2.51 -0.48; O 96: 2.10 -0.16 -2.49; Ga 30: 2.31 2.32 0.23; O 114: 1.31 0.21 3.01; Ga 26: 1.55 1.51 -2.94; Ga 34: 0.81 -3.66 0.51; Zn 66: -2.30 2.18 2.10; Ga 37: -2.97 2.19 -1.03; Ga 1: -1.81 -3.01 1.55; O 142: -3.52 1.50 0.59; O 148: -0.96 -3.79 -0.04; Ga 49: -3.86 -0.30 0.70; O 94: 1.81 2.90 1.94; O 162: -1.63 3.52 -0.75", "about_this_form": ["The perfect film here is a lower form of the cell, to which the search for this defect led."], "nuclei": [{"nucleus": "¹⁷O of atom 129", "is": "the most changed O within 4 Å", "neighbours_(and_how_many_O_each_metal_has)": "Ga at 1.82 Å (4 O), Ga at 1.91 Å (4 O), Ga at 2.06 Å (6 O)", "from_the_defect_Å": 2.67, "in_the_perfect_film": "Ga at 1.88 Å (4 O), Ga at 1.88 Å (5 O), Ga at 2.05 Å (6 O)", "moved_from_there_Å": 0.12, "in_the_perfect_film_in_r²SCAN": {"C_Q_MHz": 6.15, "η": 0.32}, "C_Q_MHz": {"r²SCAN": 5.43, "LAK": 5.21, "HSE06": 5.57}, "η": {"r²SCAN": 0.37, "LAK": 0.37, "HSE06": 0.37}}, {"nucleus": "⁷¹Ga of atom 55", "is": "a metal with a share of the trapped electrons", "neighbours": "O at 1.88, 1.91 and 2.01 Å; nearest metal Ga at 2.64 Å", "from_the_defect_Å": 1.57, "in_the_perfect_film": "O at 1.80, 1.84, 1.85 and 1.92 Å; nearest metal Ga at 3.16 Å", "moved_from_there_Å": 0.32, "s_electrons_gained_in_r²SCAN": 0.1, "in_the_perfect_film_in_r²SCAN": {"C_Q_MHz": 18.1, "η": 0.92}, "C_Q_MHz": {"r²SCAN": -22.4, "LAK": -23.7, "HSE06": -23.5}, "η": {"r²SCAN": 0.82, "LAK": 0.8, "HSE06": 0.8}}, {"nucleus": "⁷¹Ga of atom 54", "is": "a metal with a share of the trapped electrons", "neighbours": "O at 1.97, 1.98, 1.99 and 2.05 Å; nearest metal Ga at 2.64 Å", "from_the_defect_Å": 1.64, "in_the_perfect_film": "O at 1.87, 1.90, 1.93, 1.95 and 2.01 Å; nearest metal Ga at 2.90 Å", "moved_from_there_Å": 0.28, "s_electrons_gained_in_r²SCAN": 0.07, "in_the_perfect_film_in_r²SCAN": {"C_Q_MHz": 13.6, "η": 0.73}, "C_Q_MHz": {"r²SCAN": 19.0, "LAK": 19.5, "HSE06": 19.5}, "η": {"r²SCAN": 0.58, "LAK": 0.67, "HSE06": 0.61}}], "other_atoms_within_4_Å": {"columns": "the atom (and its neighbours), its distance from the defect in Å, C_Q in MHz in the perfect film in r²SCAN, the same here in r²SCAN, LAK and HSE06, and η here in r²SCAN", "rows": ["Ga 16 (4 O, was 5 O) 2.30 -14.6 25.0 25.1 26.0 0.77", "O 99 (Ga3) 2.48 4.45 5.11 4.70 5.30 0.81", "O 165 (Ga3) 2.73 5.82 5.80 5.41 6.01 0.30", "O 91 (Ga3) 2.83 6.21 5.53 5.19 5.71 0.33", "O 153 (Ga2Zn) 2.84 5.41 5.58 5.33 5.71 0.70", "O 149 (Ga4) 2.90 2.42 2.16 2.05 2.25 0.46", "O 73 (Ga3, was Ga2Zn) 3.12 5.02 4.35 4.07 4.49 0.97", "O 97 (Ga3) 3.21 4.56 4.40 4.18 4.57 0.28", "O 96 (Ga3) 3.27 5.80 6.11 5.75 6.30 0.20", "Ga 30 (4 O) 3.28 17.9 22.2 22.4 22.8 0.31", "O 114 (Ga3) 3.29 6.47 6.32 5.92 6.54 0.28", "Ga 26 (4 O) 3.66 10.3 -16.1 -16.1 -16.7 0.96", "Ga 34 (5 O) 3.78 15.6 -14.1 -14.2 -14.6 0.85", "Zn 66 (4 O, was 5 O) 3.80 -24.2 27.9 28.2 -28.3 0.94", "Ga 37 (4 O) 3.83 16.6 -15.4 -15.4 -15.9 0.74", "Ga 1 (6 O) 3.84 10.1 10.3 10.5 10.6 0.12", "O 142 (Ga2Zn) 3.87 4.80 4.21 3.88 4.37 0.87", "O 148 (Ga3) 3.91 5.65 5.38 5.04 5.56 0.66", "Ga 49 (4 O) 3.93 15.7 16.4 16.3 17.1 0.71", "O 94 (Ga2Zn) 3.93 5.43 -5.42 -5.15 -5.62 0.99", "O 162 (Ga3) 3.95 5.54 5.64 5.17 5.90 0.23"]}, "run_times": ["r²SCAN ground state, with core levels and field gradients, in VASP, 2 runs (173 to 174 atoms): 389 to 516 s each on 16 vCPUs (AMD EPYC, Intel Xeon).", "LAK ground state, with core levels and field gradients, in VASP (173 atoms): 764 s on 16 vCPUs (Intel Xeon).", "HSE06 ground state, with core levels and field gradients, in VASP (173 atoms): 3,978 s on 16 vCPUs (AMD EPYC)."]}